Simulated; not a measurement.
{"formula": "TlNpTiO6", "space_group": "P312", "property": "spin–orbit splittings at the band edges", "method": {"name": "r²SCAN with spin–orbit coupling", "program": "dft", "known_error": "In our tests on 11 semiconductors with no atom heavier than tellurium, r²SCAN's split-off energies were typically 5% under the measured ones (in Carrier and Wei, arXiv:cond-mat/0403409), while its gaps are usually too narrow, and its spin splittings have had only one test against measurement (Sakano et al., arXiv:1205.3005)."}, "notes": ["The bands, and so the gap, were made self-consistent with spin–orbit coupling, with no atom moved.", "Coordinates of k are in the reciprocal axes of the conventional cell.", "The remaining notes are on the crystal's structure and ground state.", "The ground state's two gaps alone don't show whether spin–orbit coupling has inverted the bands.", "Where empty 5f levels set the gap, that in r²SCAN can be far narrower than a hybrid functional's, and we haven't tested it against measurement.", "With spin–orbit coupling a gap in r²SCAN is usually too narrow, unless the bands are inverted, so it needn't be nearer the real one than the gap without."], "structure": {"cell": {"a": 5.394, "c": 5.994}, "sites": [["Tl", "1a", 0, 0, 0], ["Np", "1d", "1/3", "2/3", 0.5], ["Ti", "1f", "2/3", "1/3", 0.5], ["O", "6l", 0.3902, 0.0062, 0.3206]], "relaxed_in": "r²SCAN", "starting_structure": "a calculated one from the Alexandria database"}, "values": {"r²SCAN_gap_without_the_coupling_eV": 1.06, "r²SCAN_gap_with_the_coupling_eV": 0.72, "valence_top_at": "near k = (0.33, 0.33, 0.47)", "conduction_bottom_at": "near k = (0, 0, 0.21)", "valence_spin_splitting_meV": 430, "conduction_spin_splitting_meV": 74}, "ground_state": {"method": "r²SCAN", "program": "dft", "energy_above_hull_meV_per_atom": 112, "magnetic_order": "none"}, "notes_on_the_results": {"notes": ["Without the coupling, neither edge is a threefold level that lies clear of the other bands, so no split-off energy is given.", "Spins at the valence edge: the band's two branches lie 426 meV apart, with their spins along [0 0 1]. The edge is a valley away from the k-points at which time reversal makes them meet, so it has no linear coefficient. Of such points the band comes nearest to the edge at L, 224 meV lower, near which its branches part by 2αk, with α of 1.06 eV Å along [0 3 1] and next to nothing across it.", "Spins at the conduction edge: the band's two branches lie 74 meV apart, with their spins along [0 0 1]. The edge is a valley away from the k-points at which time reversal makes them meet, so it has no linear coefficient. Of such points the band comes nearest to the edge at Γ, 23 meV higher, near which its branches part by 2αk, with α of 0.18 eV Å along [0 0 1] and next to nothing across it."]}, "run_times": {"this_property": ["r²SCAN+SOC single point with band energies (9 atoms, 81 k-points, with a search for the band edges over many further k-points): 89 s on 16 vCPUs (Intel Xeon)."]}}